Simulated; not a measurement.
{"formula": "La3Ni4Si4", "space_group": "Immm", "property": "surface energy and work function", "of": {"face": "(1 0 0)", "termination": "La3Ni4Si4, with La3Ni4Si4 at 2.05 Å beneath it as cut"}, "method": {"name": "r²SCAN on a slab", "program": "dft", "known_error": "In our r²SCAN tests, work functions were 0.2 eV too low on average and up to 0.7 (37 faces of 16 crystals), and five elements' mean surface energies within 21% of measurement; compounds' are untested."}, "notes": ["The slab has no spin, so any moment that Ni would take up at the face is left out.", "The surface stress is rough: in our test on one face of a metal, it went from 0.8 to 1.9 N/m with the mesh and the thickness.", "The slab is bare and stoichiometric. A learned potential (PET-OMat) chose its cut and starting positions, from which r²SCAN relaxed it. A reconstruction may have been missed, and no other thickness was tried."], "values": {"surface_energy_J_per_m2": 1.42, "work_function_eV": 3.48, "tensile_surface_stress_averaged_over_directions_N_per_m": 1.2, "outer_atoms_move_out_from_slab_middle_A": {"La": -0.02, "Ni": {"least": -0.32, "greatest": -0.22}, "Si": {"least": -0.11, "greatest": 0.04}}}, "structure": {"cell": {"a": 4.103, "b": 4.214, "c": 23.514}, "sites": [["La", "2a", 0, 0, 0], ["La", "4j", 0.5, 0, 0.1501], ["Ni", "4i", 0, 0, 0.2482], ["Ni", "4j", 0.5, 0, 0.3995], ["Si", "4i", 0, 0, 0.4477], ["Si", "4j", 0.5, 0, 0.2982]], "relaxed_in": "r²SCAN", "starting_structure": "a calculated one from the Materials Project", "slab": {"atoms": 66, "thickness_A": 12.3, "surface_cell": {"a": 4.21, "b": 23.51, "gamma": 90.0}}}, "ground_state": {"method": "r²SCAN", "program": "dft", "energy_above_hull_meV_per_atom": 12, "magnetic_order": "none"}, "notes_on_the_results": {"notes": ["The cut breaks 16.1 La–Si (3.18 to 3.19 Å), 12.1 La–Ni (3.09 to 3.16 Å) and 8.1 Ni–Si (2.34 to 2.36 Å) bonds per nm², for the two new faces together."]}, "run_times": {"this_property": ["The learned potential PET-OMat, first guess at the structure, which DFT may not use (11 atoms): 11 s on 4 vCPUs (AMD EPYC).", "The learned potential PET-OMat, screening and relaxations of candidate slabs, 3 runs (at most 112 atoms): from 32 s (1 face) to 4.7 min (15 faces) on 16 vCPUs, summing to 5.7 min.", "r²SCAN relaxation in a fixed cell, 3 runs (cell with vacuum): from 79 s (44 atoms, 21 k-points, 5 steps) to 2.0 min (66 atoms, 18 k-points, 5 steps) on 16 vCPUs (AMD EPYC), summing to 5.3 min.", "r²SCAN single point, 6 runs: from 56 s (11 atoms, 1,302 k-points) to 1.9 min (11 atoms, 1,248 k-points) on 16 vCPUs (AMD EPYC), summing to 8.4 min.", "Together these used 5.2 vCPU-hours.", "These runs were for 3 cuts of its faces together."]}}